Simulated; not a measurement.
{"series": "Core levels after adsorption of compounds of W on bare Ru(0001)", "what_changes": "the ligands", "about": "These values are gathered from the members' own records, and the series may have further members that aren't given here. A pair of members is compared in the methods that have both. The methods disagree on it if two put it in opposite orders, each by more than any stated margin, and it's otherwise too close to tell if one is within that margin. Signs are counted likewise. A percentage is null where the mean size is within the margin. Agreement between methods doesn't show that they're right.", "quantities": [{"quantity": "W 4f7/2 binding energy from the Fermi level, in eV", "methods_and_checks": ["Plane-wave PAW DFT in VASP 6.6.1, as the difference of total energies with and without a core hole, corrected on a surface for the hole's periodic images. Each functional takes the same structure, which r²SCAN+rVV10 in our DFT code relaxed, mostly from a learned potential's proposal. Each element's binding energies are tied to one measured line, so the functionals' agreement on their size shows little, and it's their changes between members that test them. The runs have a frozen core, and on our test molecules r²SCAN's 2p shifts of Al, Si, P and S were on average 6 to 7% larger than all-electron PySCF's, by up to 0.6 eV, and some metals' were off by as large a share or more. A small shift whose initial- and final-state parts nearly cancel can be off by a larger one. A member with unlike atoms of an element gives the sort that its note names. Unless the quantity names an element, that atom can be of another element from one member to the next, as the one that binds comes first. Outside metals each face has its own zero, its vacuum level, so a change of binding energy between faces includes that of their potentials, and spectra wouldn't show it as it stands. Members can differ in their site and coverage, and their own records have the known errors."], "members": [{"member": "WCl5", "note": "4f7/2 of W in WCl5, bonded to 5 Cl, and to 3 Ru of the surface; its own record has a doubt; its sort is unchecked against measurements", "r²SCAN": 32.11, "RPBE": 32.02, "PBEsol": 32.0}, {"member": "WF6", "note": "4f7/2 of W in WF6, bonded to 6 F, and to Ru of the surface; its sort is unchecked against measurements", "r²SCAN": 34.04, "RPBE": 33.9, "PBEsol": 33.87}, {"member": "W(CO)6", "note": "4f7/2 of W in W(CO)6, bonded to 6 C, and to 2 Ru of the surface; its sort is unchecked against measurements", "r²SCAN": 31.33, "RPBE": 31.35, "PBEsol": 31.31}, {"member": "W(NtBu)2(NMe2)2", "note": "4f7/2 of W in W(NtBu)2(NMe2)2, bonded to 4 N, and to Ru of the surface; its own record has a doubt; its sort is unchecked against measurements", "r²SCAN": 32.3, "RPBE": 32.2, "PBEsol": 32.16}], "agreement": {"margin": 0.1, "all methods": {"on_each_member's_sign": {"agree": 4, "disagree": 0}, "on_each_pair's_order": {"agree": 6, "disagree": 0}}, "RPBE against r²SCAN": {"on_each_member's_sign": {"agree": 4, "disagree": 0}, "on_each_pair's_order": {"agree": 6, "disagree": 0}, "mean_difference": -0.0775, "mean_absolute_difference_as_percent_of_the_mean_size": 0.3, "mean_absolute_difference_in_changes_between_members_as_percent_of_their_mean_size": 5.9}, "PBEsol against r²SCAN": {"on_each_member's_sign": {"agree": 4, "disagree": 0}, "on_each_pair's_order": {"agree": 6, "disagree": 0}, "mean_difference": -0.11, "mean_absolute_difference_as_percent_of_the_mean_size": 0.3, "mean_absolute_difference_in_changes_between_members_as_percent_of_their_mean_size": 5.8}}}, {"quantity": "shift from the substrate's own line, of a surface atom that the species has changed, in eV", "methods_and_checks": ["Plane-wave PAW DFT in VASP 6.6.1, as the difference of total energies with and without a core hole, corrected on a surface for the hole's periodic images. Each functional takes the same structure, which r²SCAN+rVV10 in our DFT code relaxed, mostly from a learned potential's proposal. Each element's binding energies are tied to one measured line, so the functionals' agreement on their size shows little, and it's their changes between members that test them. The runs have a frozen core, and on our test molecules r²SCAN's 2p shifts of Al, Si, P and S were on average 6 to 7% larger than all-electron PySCF's, by up to 0.6 eV, and some metals' were off by as large a share or more. A small shift whose initial- and final-state parts nearly cancel can be off by a larger one. A member with unlike atoms of an element gives the sort that its note names. Unless the quantity names an element, that atom can be of another element from one member to the next, as the one that binds comes first. Outside metals each face has its own zero, its vacuum level, so a change of binding energy between faces includes that of their potentials, and spectra wouldn't show it as it stands. Members can differ in their site and coverage, and their own records have the known errors."], "members": [{"member": "WCl5", "note": "3d5/2 of surface Ru bonded to 9 Ru, and to Cl and W of the species; its sort is unchecked against measurements", "r²SCAN": -0.22, "RPBE": -0.19, "PBEsol": -0.17}, {"member": "WF6", "note": "3d5/2 of surface Ru bonded to 9 Ru, and to F of the species; its sort is unchecked against measurements", "r²SCAN": -0.21, "RPBE": -0.22, "PBEsol": -0.18}, {"member": "W(CO)6", "note": "3d5/2 of surface Ru bonded to 9 Ru, and to C and W of the species; its sort is unchecked against measurements", "r²SCAN": -0.32, "RPBE": -0.3, "PBEsol": -0.31}, {"member": "W(NtBu)2(NMe2)2", "note": "3d5/2 of surface Ru bonded to 9 Ru, and to N of the species; its own record has a doubt; its sort is unchecked against measurements", "r²SCAN": -0.23, "RPBE": -0.21, "PBEsol": -0.19}], "agreement": {"margin": 0.1, "all methods": {"on_each_member's_sign": {"agree": 4, "disagree": 0}, "on_each_pair's_order": {"agree": 0, "disagree": 0, "too_close_to_tell": 6}}, "RPBE against r²SCAN": {"on_each_member's_sign": {"agree": 4, "disagree": 0}, "on_each_pair's_order": {"agree": 0, "disagree": 0, "too_close_to_tell": 6}, "mean_difference": 0.015, "mean_absolute_difference_as_percent_of_the_mean_size": 8.2, "mean_absolute_difference_in_changes_between_members_as_percent_of_their_mean_size": null}, "PBEsol against r²SCAN": {"on_each_member's_sign": {"agree": 4, "disagree": 0}, "on_each_pair's_order": {"agree": 1, "disagree": 0, "too_close_to_tell": 5}, "mean_difference": 0.0325, "mean_absolute_difference_as_percent_of_the_mean_size": 13.3, "mean_absolute_difference_in_changes_between_members_as_percent_of_their_mean_size": null}}}, {"quantity": "shift of the named atom's line from the free molecule's, in eV", "methods_and_checks": ["Plane-wave PAW DFT in VASP 6.6.1, as the difference of total energies with and without a core hole, corrected on a surface for the hole's periodic images. Each functional takes the same structure, which r²SCAN+rVV10 in our DFT code relaxed, mostly from a learned potential's proposal. Each element's binding energies are tied to one measured line, so the functionals' agreement on their size shows little, and it's their changes between members that test them. The runs have a frozen core, and on our test molecules r²SCAN's 2p shifts of Al, Si, P and S were on average 6 to 7% larger than all-electron PySCF's, by up to 0.6 eV, and some metals' were off by as large a share or more. A small shift whose initial- and final-state parts nearly cancel can be off by a larger one. A member with unlike atoms of an element gives the sort that its note names. Unless the quantity names an element, that atom can be of another element from one member to the next, as the one that binds comes first. Outside metals each face has its own zero, its vacuum level, so a change of binding energy between faces includes that of their potentials, and spectra wouldn't show it as it stands. Members can differ in their site and coverage, and their own records have the known errors."], "members": [{"member": "WF6", "note": "4f7/2 of W in WF6, bonded to 6 F, and to Ru of the surface; counted from free WF6's W bonded to 6 F; its sort is unchecked against measurements", "r²SCAN": -6.78, "RPBE": -6.41, "PBEsol": -6.14}, {"member": "W(NtBu)2(NMe2)2", "note": "4f7/2 of W in W(NtBu)2(NMe2)2, bonded to 4 N, and to Ru of the surface; counted from free W(NtBu)2(NMe2)2's W bonded to 4 N; its own record has a doubt; its sort is unchecked against measurements", "r²SCAN": -0.8, "RPBE": -0.79, "PBEsol": -0.53}], "agreement": {"margin": 0.1, "all methods": {"on_each_member's_sign": {"agree": 2, "disagree": 0}, "on_each_pair's_order": {"agree": 1, "disagree": 0}}, "RPBE against r²SCAN": {"on_each_member's_sign": {"agree": 2, "disagree": 0}, "on_each_pair's_order": {"agree": 1, "disagree": 0}, "mean_difference": 0.19, "mean_absolute_difference_as_percent_of_the_mean_size": 5.0, "mean_absolute_difference_in_changes_between_members_as_percent_of_their_mean_size": 6.0}, "PBEsol against r²SCAN": {"on_each_member's_sign": {"agree": 2, "disagree": 0}, "on_each_pair's_order": {"agree": 1, "disagree": 0}, "mean_difference": 0.455, "mean_absolute_difference_as_percent_of_the_mean_size": 12.0, "mean_absolute_difference_in_changes_between_members_as_percent_of_their_mean_size": 6.2}}}, {"quantity": "C 1s binding energy from the Fermi level, in eV", "methods_and_checks": ["Plane-wave PAW DFT in VASP 6.6.1, as the difference of total energies with and without a core hole, corrected on a surface for the hole's periodic images. Each functional takes the same structure, which r²SCAN+rVV10 in our DFT code relaxed, mostly from a learned potential's proposal. Each element's binding energies are tied to one measured line, so the functionals' agreement on their size shows little, and it's their changes between members that test them. The runs have a frozen core, and on our test molecules r²SCAN's 2p shifts of Al, Si, P and S were on average 6 to 7% larger than all-electron PySCF's, by up to 0.6 eV, and some metals' were off by as large a share or more. A small shift whose initial- and final-state parts nearly cancel can be off by a larger one. A member with unlike atoms of an element gives the sort that its note names. Unless the quantity names an element, that atom can be of another element from one member to the next, as the one that binds comes first. Outside metals each face has its own zero, its vacuum level, so a change of binding energy between faces includes that of their potentials, and spectra wouldn't show it as it stands. Members can differ in their site and coverage, and their own records have the known errors."], "members": [{"member": "W(CO)6", "note": "1s of C in W(CO)6, bonded to O and W, and to 3 Ru of the surface; its sort is unchecked against measurements", "r²SCAN": 285.05, "RPBE": 285.07, "PBEsol": 285.28}, {"member": "W(NtBu)2(NMe2)2", "note": "1s of C in W(NtBu)2(NMe2)2, bonded to 3 H and C, and to Ru of the surface; its own record has a doubt; its sort is unchecked against measurements", "r²SCAN": 284.35, "RPBE": 284.35, "PBEsol": 284.32}], "agreement": {"margin": 0.1, "all methods": {"on_each_member's_sign": {"agree": 2, "disagree": 0}, "on_each_pair's_order": {"agree": 1, "disagree": 0}}, "RPBE against r²SCAN": {"on_each_member's_sign": {"agree": 2, "disagree": 0}, "on_each_pair's_order": {"agree": 1, "disagree": 0}, "mean_difference": 0.01, "mean_absolute_difference_as_percent_of_the_mean_size": 0.0, "mean_absolute_difference_in_changes_between_members_as_percent_of_their_mean_size": 2.9}, "PBEsol against r²SCAN": {"on_each_member's_sign": {"agree": 2, "disagree": 0}, "on_each_pair's_order": {"agree": 1, "disagree": 0}, "mean_difference": 0.1, "mean_absolute_difference_as_percent_of_the_mean_size": 0.0, "mean_absolute_difference_in_changes_between_members_as_percent_of_their_mean_size": 37.1}}}]}